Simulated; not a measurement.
{"formula": "RbEuPSe4", "space_group": "P2_1/m", "property": "Mössbauer parameters", "of": {"nucleus": "151Eu"}, "method": {"name": "r²SCAN+rVV10", "program": "dft", "known_error": "In our tests its isomer shifts missed 26 measured ones by 1.3 mm/s on average, of a range of 14."}, "notes": ["The parameters are for atoms at rest. Velocities are for the γ ray of 21.54 keV. The coupling is eQVzz, for the ground level's tabulated quadrupole moment Q of +903 mb (Stone, IAEA, INDC(NDS)-0833, 2021).", "The isomer shift is against EuF₃, from the density at the nucleus by a straight line that is fitted to the measured shifts of 26 sites. It spreads the shifts of Eu(II) about half as widely again as they are measured. For Eu(III) it has held only in oxides and a fluoride. Beside Cl and Br, r²SCAN left that ion partly divalent, and its shift 4 mm/s too low. We haven't compared this nucleus's calculated couplings with measured ones.", "Spin–orbit coupling is left out, which can move the gradients at and beside Eu. In our tests it moved some heavy elements' by next to nothing, and Bi's in Bi₂Se₃ by over half.", "The gradients are those of the magnetic state, whose order, uneven filling of the orbitals or slight distortion can give a site a gradient or an asymmetry that the structure's symmetry forbids.", "The remaining notes are on the crystal's structure and ground state.", "r²SCAN can make the volume of a compound of divalent Eu 5% too small.", "r²SCAN puts europium's filled 4f states too high, so the real gap may be much wider than r²SCAN's.", "r²SCAN+rVV10 can choose the wrong magnetic order, or give one to a crystal that really has none."], "caution": "The crystal's structure or ground state is in some doubt; see the notes after the results.", "structure": {"cell": {"a": 6.745, "b": 6.962, "c": 9.283, "beta": 108.65}, "sites": [["Rb", "2e", 0.2212, 0.25, 0.4283], ["Eu", "2e", 0.273, 0.25, 0.9544], ["P", "2e", 0.6956, 0.25, 0.8091], ["Se", "2e", 0.8779, 0.25, 0.0544], ["Se", "2e", 0.8957, 0.25, 0.6628], ["Se", "4f", 0.4867, 0.5038, 0.7657]], "relaxed_in": "r²SCAN+rVV10", "starting_structure": "a calculated one, made by putting other elements into a structure from the Materials Project or the Crystallography Open Database and relaxing it with the learned potential PET-OMat"}, "values": {"sites": {"Eu": {"isomer_shift_mm_per_s": -12.2, "quadrupole_coupling_mm_per_s": -9.22, "Vzz_1e21_V_per_m2": -7.33, "asymmetry": 0.58, "Vzz_axis": "at 40° to its shortest bond (to Se)"}}}, "ground_state": {"method": "r²SCAN+rVV10", "program": "dft", "energy_above_hull_meV_per_atom": 4, "magnetic_order": "antiferromagnetic", "kind_of_order_is_decided_in_this_method": false}, "notes_on_the_results": {"notes": ["No hyperfine field is given, since in our tests at Eu and Gd its contact part was 3 to 8 times the whole measured field.", "The remaining notes are on the crystal's structure and ground state.", "The magnetic order is undecided, since the lowest states are too close to rank with confidence."]}, "run_times": {"this_property": ["r²SCAN+rVV10 single point with electric field gradients (28 atoms, 120 k-points, spin-polarised): 4.3 min on 16 vCPUs (Intel Xeon)."]}}